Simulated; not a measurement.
{"formula": "YCu2Al4", "space_group": "Pnma", "property": "orbital make-up of the electronic states", "method": {"name": "r²SCAN, with Löwdin's projections of the states", "program": "our DFT code", "known_error": "In our tests on 61 crystals, our DFT code and VASP agreed within 0.05 eV on a centre and 1 point on a share nine times in ten, but another choice of orbitals often changes a share by 10 to 60% of itself, and typically moves a centre by 0.1 eV, or by 0.3 for an early metal's d and 0.7 for a metal's p."}, "notes": ["Our DFT code projects the states on free atoms' orbitals, made orthogonal by Löwdin's method, and our own script averages over energy, so counts and shares are approximate.", "A shell's centre is the mean energy of the middle 80% of its filled states, over all its element's atoms, and its marks are the means around their 10% and 90% points. Its count includes its share of the bonds, so a formally empty shell has one too.", "Energies are from the Fermi level, and states are counted down to −12 eV, or −17 for Y 4d and Al 3p. A shell may have gaps between its marks, so its centre is a mean and needn't be a level. Weight in a distant band can pull a mark far out, and the centre too.", "Densities of states are of both spins, and are converged to about 5%, except beside narrow peaks and in dips. Those at the Fermi level are averaged over about 0.1 eV, so beside a steep edge they take in its tail.", "The rest of the states lies in shells that aren't named, such as most elements' outer s, or in no orbital, as between the atoms. Most metals' empty p shells aren't projected on, so their neighbours' counts and shares take in part of that weight.", "The d shell of Y is wide enough to take in part of the neighbours' states, so its weight in the filled states and at the Fermi level can be too high."], "values": {"filled_shells": {"Y 4d": {"electrons_per_atom": 2.5, "centre_eV": -2.56, "lower_mark_eV": -6.2, "upper_mark_eV": -0.4}, "Cu 3d": {"electrons_per_atom": 9.7, "centre_eV": -4.04, "lower_mark_eV": -4.8, "upper_mark_eV": -3.1}, "Al 3p": {"electrons_per_atom": 2.3, "centre_eV": -3.49, "lower_mark_eV": -7.5, "upper_mark_eV": -0.8}}, "states_at_the_fermi_level_per_eV_per_atom": 0.28, "mean_states_per_eV_per_atom_in_ranges_from_the_fermi_level": {"−1.5 to 0 eV": 0.35, "−0.3 to 0 eV": 0.32, "0 to 0.3 eV": 0.22, "0 to 1.5 eV": 0.27}, "shares_at_the_fermi_level_percent": {"Al 3p": 45, "Y 4d": 29, "Cu 3d": 6, "the rest": 20}, "states_at_the_fermi_level_per_eV_per_atom_of_its_element": {"Y 4d": 0.57, "Cu 3d": 0.058, "Al 3p": 0.22}}, "structure": {"cell": {"a": 16.812, "b": 4.156, "c": 6.536}, "sites": [["Y", "4c", 0.1375, 0.25, 0.0095], ["Cu", "4c", 0.2199, 0.25, 0.5253], ["Cu", "4c", 0.461, 0.25, 0.7476], ["Al", "4c", 0.0731, 0.25, 0.4961], ["Al", "4c", 0.3059, 0.25, 0.2203], ["Al", "4c", 0.3138, 0.25, 0.8219], ["Al", "4c", 0.4675, 0.25, 0.3297]], "relaxed_in": "r²SCAN", "starting_structure": "a calculated one from the Alexandria database"}, "ground_state": {"method": "r²SCAN", "program": "our DFT code", "energy_above_hull_meV_per_atom": 36, "magnetic_order": "none"}, "notes_on_the_results": {"notes": ["Within 1.5 eV of the Fermi level the density of states, per eV and atom and averaged over about 0.1 eV, is highest (0.50) at +1.35 eV. Within 1.5 eV of the Fermi level it is lowest (0.15) at +0.55 eV."]}, "run_times": {"this_property": ["Our DFT code, r²SCAN single point with density of states (28 atoms, 162 k-points, 640-point k-mesh for the density of states): 2.8 min on 16 vCPUs (Intel Xeon)."]}}